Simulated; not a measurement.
{"formula": "Cs6H2BrF3", "space_group": "C2/m", "property": "effective masses", "method": {"name": "r²SCAN+rVV10 without spin–orbit coupling or phonons, as the bare bands' conductivity masses, averaged over each edge's carriers at 300 K", "program": "The DFT code and BoltzTraP2 26.3.1", "known_error": "We have no test on bands as narrow as its holes', whose masses depend strongly on the functional, and whose real carriers often hop as small polarons, while in our tests the electrons' masses of 12 semiconductors were 8% off HSE06's."}, "notes": ["A carrier's mass is the harmonic mean over directions.", "The distance to the next band is the least at one k-point, among the states within 0.1 eV of the edge.", "A density-of-states mass gives the effective density of states at 300 K, and can lie under the conductivity mass where a band isn't parabolic.", "Values are capped at 50 mₑ. A heavier mass is only rough, and the interpolation's noise can make it far too light.", "Coordinates of k are in the reciprocal axes of the conventional cell.", "The remaining notes are on the crystal's structure and ground state.", "The gap in r²SCAN+rVV10 is typically 20 to 30% too narrow, by our tests."], "caution": "Some of these results are doubtful; see the notes after them.", "values": {"electron_mass_mₑ": 0.85, "electron_masses_by_direction_mₑ": {"along b": 0.58, "at 19° from c": 1.0, "at 19° from the normal to the bc plane": 1.2}, "electron_density_of_states_mass_mₑ": 1.2, "effective_density_of_conduction_states_at_300_K_per_cm3": 3.2e+19, "conduction_bottom_at": "zone-boundary point k = (1, 0, 0)", "distance_to_the_next_conduction_band_eV": 0.04, "hole_mass_mₑ": 19, "hole_masses_by_direction_mₑ": {"along b": 8.5, "at 2° from the normal to the ab plane": 34, "at 2° from a": "over 50"}, "hole_density_of_states_mass_mₑ": 16, "effective_density_of_valence_states_at_300_K_per_cm3": 1.6e+21, "valence_top_at": "near k = (0.42, 0.43, −0.54)", "distance_to_the_next_valence_band_eV": 0.0}, "structure": {"cell": {"a": 19.545, "b": 4.41, "c": 9.041, "beta": 104.67}, "sites": [["Cs", "4i", 0.1634, 0, 0.5893], ["Cs", "4i", 0.1805, 0, 0.0806], ["Cs", "4i", 0.4939, 0, 0.2858], ["H", "4i", 0.3305, 0, 0.6635], ["Br", "2a", 0, 0, 0], ["F", "2c", 0, 0, 0.5], ["F", "4i", 0.335, 0, 0.1736]], "relaxed_in": "r²SCAN+rVV10", "starting_structure": "a calculated one from the Alexandria database"}, "ground_state": {"method": "r²SCAN+rVV10", "program": "dft", "energy_above_hull_meV_per_atom": 45, "magnetic_order": "none"}, "notes_on_the_results": {"notes": ["Holes, whose edge lies at a point near k = (0.42, 0.43, −0.54): 8.53 mₑ along b, 33.9 at 2° from the normal to the ab plane and 79 at 2° from a, with a harmonic mean of 18.8. Their density-of-states mass, with all bands and valleys, is 16.2 mₑ. At the edge's own wavevector, the next band lies 0.05 eV lower. Among the states within 0.1 eV of the edge, that vertical distance falls to zero.", "HSE06 puts the conduction bottom at zone-boundary point k = (1, 0, −0.5), so the electrons' masses may differ from these."]}, "run_times": {"this_property": ["r²SCAN+rVV10 single point with band energies, 6 runs (12 atoms, 24 k-points): from 9 s (bands at 50 k-points) to 45 s (bands at 320 k-points) on 16 vCPUs (Intel Xeon), summing to 3.0 min.", "r²SCAN+rVV10 single point with band energies (12 atoms, 24 k-points, bands at 1 k-point): 7 s on 4 vCPUs (Intel Xeon).", "BoltzTraP2, band interpolation and Boltzmann transport (12 atoms, 6 bands, 602 irreducible k-points): 39 s on 4 vCPUs (Intel Xeon).", "Together these used 50 vCPU-minutes."]}}